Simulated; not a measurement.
{"property": "adsorption energy", "adsorbate": "SF6", "adsorbate_name": "sulfur hexafluoride", "adsorbate_formula": "F6S", "surface": "bare wurtzite ZnO(10-10)", "series": ["Adsorption of fluorinating gases on bare wurtzite ZnO(10-10), changing the gas", "Adsorption of the compounds MF6 on bare wurtzite ZnO(10-10), changing the central atom M", "Adsorption of SF6 on the bare nonpolar faces of hexagonal semiconductors, changing the compound", "Adsorption of SF6 on bare oxides, changing the oxide", "Adsorption of SF6 on wurtzite ZnO(10-10), changing how the surface is ended"], "definition": "The energy of the slab with one adsorbate, less those of the relaxed clean slab and the free adsorbate, so that a negative one means binding. It has no zero-point, thermal or spin–orbit term.", "method": "Plane-wave PAW DFT, with a dipole correction and Gaussian smearing of 0.01 eV, extrapolated to none. r²SCAN+rVV10 relaxed the slabs at a cutoff of 570 eV with the Γ point. rev-vdW-DF2, RPBE-D3, HSE06-D3 and ωB97M-V are self-consistent single points on those structures, at 510 eV (570 for ωB97M-V). D3 is the dftd3 library's, with zero damping for RPBE and Becke–Johnson damping for HSE06. The free adsorbate is in a box, at Γ. The DFT code's cutoffs are the middle of a smooth edge, and its single points have its search for lower electronic states. The slab's runs have no spin, and that with the adsorbate was tested for a magnetic state.", "slab": "The slab was cut from the bulk crystal, with 4 bilayers, of which the lowest 2 are held. Its back is bare and relaxed. Its cell has 64 Zn and 64 O, and one adsorbate on one side, which is 0.75 per nm².", "search": "The learned potential PET-MAD with D3 and another learned potential proposed poses from 240 starts and 48 further moves. DFT took a few steps in 10 trials, and went on to relax 4. The search was for the whole molecule, and didn't look for its reactions, whose products may lie much lower. Starts were put in contact, so a barrier may lie between the gas and a structure here.", "known_errors": "Against 25 measured energies of small molecules on bare MgO, TiO₂ and ZnO, r²SCAN+rVV10 passed our check. It missed them by 0.12 eV on average (20% of their mean), always binding too strongly, and changes between like cases by 0.08 eV (23%). The other methods' errors in the energies were 9% in rev-vdW-DF2, 17% in RPBE-D3, 24% in HSE06-D3 and 19% in ωB97M-V. None of those adsorbates had F or S, so this case counts as unchecked. In 76 adsorptions of molecules on silicon and, less often, its oxide and nitride, mostly weak ones, the mean differences from our values corrected to CCSD(T) were 8% (0.05 eV) for r²SCAN+rVV10, 10% for rev-vdW-DF2, 12% for ωB97M-V, 15% for RPBE-D3 and 17% for HSE06-D3. In 70 random cases, two searches that were at least as thorough as this one differed by over 0.05 eV in five (by up to 1.2 eV, or about 50%), and in a sixth only one of them found a minimum with the molecule whole. So a lower structure is missed in a few per cent or more. In 25 cases, 1.3 to 2 times the area moved the energy by 0.02 eV on average (1%), and 0.19 at most. In 27 cases on nine crystalline faces, a slab half as thick again moved it by 0.01 eV on average (1%) and 0.08 at most, but on rutile TiO₂(110) the thickness moved it by up to 0.3 eV (12%).", "adsorption_energy_eV": {"r²SCAN+rVV10": -0.39, "rev-vdW-DF2": -0.22, "RPBE-D3": -0.22, "HSE06-D3": -0.3, "ωB97M-V": -0.34}, "agreement": "The 5 functionals agree on the sign. They span 0.17 eV, or 44% of r²SCAN+rVV10's value.", "in_r²SCAN+rVV10": {"geometry": {"about": "A bond here is a distance within 0.4 Å of the sum of two covalent radii, or 0.3 Å with H, and a partial one within about 0.7 Å.", "binding": "Its F is near enough to the surface's Zn for a long or partial bond.", "bonds_to_the_surface": {"adsorbate F (which had bonds to 1 S) to surface Zn (which had bonds to 3 O)": {"ang": [2.46], "bond_index_ICOBI": [0.03]}}, "height_of_its_lowest_F_over_the_outermost_O_ang": 1.94, "its_most_changed_bonds_free_and_adsorbed_ang": {"S–F": [[1.574, 1.602], [1.574, 1.566], [1.574, 1.567], [1.574, 1.581]]}, "largest_move_in_the_slab_but_for_H_ang": {"Zn": 0.02}, "shortest_distance_to_its_periodic_images_ang": 8.18}, "parts_of_the_energy_eV": {"straining_the_slab": 0.0, "straining_the_adsorbate": 0.01, "joining_the_two_in_those_shapes": -0.4}, "rVV10's_term_within_the_whole_eV": -0.24, "bader_charges_e": {"net_on_the_adsorbate's_atoms": -0.03, "at_its_closest_bonds_before_and_after": {"adsorbate F (which had bonds to 1 S)": [-0.69, -0.7], "surface Zn (which had bonds to 3 O)": [1.25, 1.27]}}, "dipole_of_the_free_adsorbate_debye": 0.0, "shift_of_the_vacuum_level_on_adsorption_eV": -0.24, "other_relaxed_structures": [{"binding": "No atom of it is within bonding distance of the surface, and it has no ordinary hydrogen bond.", "energy_from_the_same_zero_eV": -0.38}], "structure": {"about": "In Å, from the slab's nearest atom, with z along the outward normal.", "cell_ang": [[12.903, 0.0, 0.0], [0.0, 10.392, 0.0], [0.0, 0.0, 30.0]], "adsorbate": ["S 1.05 -0.93 3.36", "F 1.87 -1.96 2.50", "F 2.20 -0.90 4.43", "F 0.35 -2.11 4.11", "F 1.74 0.25 2.58", "F -0.11 -0.96 2.26", "F 0.22 0.10 4.19"], "nearest_atoms_of_the_slab": ["Zn 0.00 0.00 0.00", "O 3.23 -3.39 0.32", "Zn 3.22 0.00 -0.02", "O 3.23 1.81 0.32", "Zn 1.61 -2.78 -0.50", "O 0.01 -3.40 0.33", "O 0.00 1.82 0.32", "O -1.61 -0.82 -0.64", "O 1.61 -0.82 -0.64", "Zn -1.60 -2.78 -0.49", "Zn 1.62 2.41 -0.50"]}}, "orbital_levels_from_the_vacuum_eV": {"about": "A thin slab's edges differ from a thick crystal's, and may be those of either face. An empty level within 1.2 eV of the vacuum is left out.", "r²SCAN+rVV10": {"clean_slab_over_the_whole_zone": {"highest_filled": -5.9, "lowest_empty": -4.64}, "free_adsorbate": {"highest_filled": -10.69, "lowest_empty": -2.46}, "with_the_adsorbate_on_the_mesh": {"highest_filled": -5.66, "lowest_empty": -4.4, "shares_of_those_on_the_adsorbate": [0.0, 0.01]}}, "HSE06": {"clean_slab_over_the_whole_zone": {"highest_filled": -6.7, "lowest_empty": -4.16}, "free_adsorbate": {"highest_filled": -12.01, "lowest_empty": -2.0}, "with_the_adsorbate_on_the_mesh": {"highest_filled": -6.48, "lowest_empty": -3.93, "shares_of_those_on_the_adsorbate": [0.0, 0.01]}}}, "runs_below": "They are those on the slab with its adsorbate, and any that ran out of memory. The references' had like inputs, and are left out with their warnings. The first steps were stopped after six on purpose, which the DFT code can call a failure.", "run_times": ["relaxations with a learned potential, and not DFT (135 atoms): 25 s on one shared H100.", "search for poses with the learned potential PET-MAD-S 1.6.0 and D3 (135 atoms): 877 s on 16 vCPUs (Intel Xeon).", "r²SCAN+rVV10 first steps from several poses in the DFT code, 3 runs (135 atoms): 489 to 824 s each on 8 vCPUs (Intel Xeon).", "r²SCAN+rVV10 relaxation, 4 runs (135 atoms): 55 to 169 s each on 8 vCPUs (Intel Xeon).", "r²SCAN+rVV10 single point, 2 runs (135 atoms): 465 to 605 s each on 8 vCPUs (Intel Xeon).", "rev-vdW-DF2 and RPBE single points (135 atoms): 125 s on 8 vCPUs (Intel Xeon).", "HSE06 single point (135 atoms): 373 s on 8 vCPUs (AMD EPYC).", "ωB97M-V single point (135 atoms): 2,509 s on 8 vCPUs (Intel Xeon)."]}